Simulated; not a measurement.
{"formula": "C6H20Cl2N4O4S", "space_group": "C2/c", "property": "band gap", "method": {"name": "HSE06, without phonons or spin–orbit coupling, but for the values that name the coupling", "program": "dft", "known_error": "In our tests on crystals of molecules or rare-gas atoms, HSE06's gap was 2 to 4.6 eV narrower than our G₀W₀'s and 3.8 narrower than one measured band gap, though 0.3 above one edge of absorption."}, "notes": ["Coordinates of k are in the reciprocal axes of the conventional cell."], "values": {"band_gap_eV": 5.75, "gap_type": "indirect, but nearly direct", "valence_top_at": "zone-boundary point k = (0, 0, 0.5)", "conduction_bottom_at": "Γ", "least_direct_gap_eV": 5.78, "least_direct_gap_at": "Γ", "band_gap_with_spin_orbit_eV": 5.75}, "structure": {"cell": {"a": 11.586, "b": 17.292, "c": 6.542, "beta": 90.03}, "sites": [["C", "8f", 0.1671, 0.0628, 0.2665], ["C", "8f", 0.176, 0.3691, 0.9127], ["C", "8f", 0.2025, 0.348, 0.5434], ["H", "8f", 0.1077, 0.2021, 0.3396], ["H", "8f", 0.1093, 0.0679, 0.397], ["H", "8f", 0.1203, 0.0595, 0.1225], ["H", "8f", 0.123, 0.42, 0.8896], ["H", "8f", 0.1251, 0.195, 0.0904], ["H", "8f", 0.1239, 0.3167, 0.9089], ["H", "8f", 0.15, 0.2966, 0.5661], ["H", "8f", 0.2231, 0.0128, 0.2839], ["H", "8f", 0.2252, 0.3733, 0.054], ["H", "8f", 0.231, 0.1577, 0.5733], ["O", "8f", 0.0166, 0.211, 0.5677], ["O", "8f", 0.1037, 0.1117, 0.7811], ["N", "8f", 0.1688, 0.2034, 0.2251], ["N", "8f", 0.2387, 0.1349, 0.2574], ["S", "4e", 0, 0.8399, 0.25], ["Cl", "8f", 0.1096, 0.4242, 0.4659]], "relaxed_in": "r²SCAN+rVV10", "starting_structure": "a measured one from the Crystallography Open Database"}, "ground_state": {"method": "r²SCAN+rVV10", "program": "dft", "energy_above_hull_meV_per_atom": 286, "band_gap_eV": 4.44, "magnetic_order": "none"}, "notes_on_the_results": {"notes": ["Spin–orbit coupling doesn't change the gap in r²SCAN on this structure, and so is taken not to change HSE06's."]}, "run_times": {"this_property": ["HSE06 single point with band energies (74 atoms, 12 k-points, bands at 3 k-points): 37 s on 32 vCPUs (Intel Xeon).", "r²SCAN single point, 2 runs (74 atoms): 18 s (16 k-points) and 21 s (72 k-points) on 16 vCPUs (Intel Xeon).", "r²SCAN single point with band energies, 2 runs (74 atoms, 16 k-points): 35 s (bands at 43 k-points) and 35 s (bands at 20 k-points) on 16 vCPUs (Intel Xeon).", "r²SCAN+SOC single point with band energies (74 atoms, 16 k-points, with a search for the band edges over many further k-points): 33 s on 16 vCPUs (Intel Xeon).", "Together these used 58 vCPU-minutes.", "Of these, the runs added for a study of the band edges with spin–orbit coupling (methods run: r²SCAN, r²SCAN+SOC) used 38 vCPU-minutes.", "A calculation may also rest on runs that weren't added for it."]}}